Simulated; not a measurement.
{"formula": "Sn5GeSb4", "space_group": "I4/mmm", "property": "plasma frequency and Fermi velocity", "method": {"name": "r²SCAN+rVV10", "program": "The DFT code and BoltzTraP2 26.3.1", "known_error": "In our tests on 28 metals, its plasma frequencies missed the measured ones by 13% in the median and were mostly too high, most of all in the magnets Fe and FeSn, at 1.7 and 2.6 times the measured."}, "notes": ["BoltzTraP2 interpolated the bands from 1300 irreducible k-points. The sums over the Fermi surface are at 300 K, without spin–orbit coupling. The plasma frequency is Drude's, unscreened. All electrons are taken to have one mean free path λ, which isn't calculated. Correlations that make electrons heavier are left out."], "values": {"plasma_frequency_eV": 7.9, "rms_fermi_velocity_1e5_m_per_s": 12.0, "resistivity_times_mean_free_path_1e-16_ohm_m2": 10.3, "lowest_plasma_frequency_eV": 7.84, "highest_plasma_frequency_eV": 8.03, "resistivity_times_mean_free_path_along_best_axis_1e-16_ohm_m2": 10.0, "resistivity_times_mean_free_path_along_worst_axis_1e-16_ohm_m2": 11.0}, "structure": {"cell": {"a": 4.27, "c": 30.15}, "sites": [["Sn", "2a", 0, 0, 0], ["Sn", "4e", 0, 0, 0.2012], ["Sn", "4e", 0, 0, 0.4054], ["Ge", "2b", 0, 0, 0.5], ["Sb", "4e", 0, 0, 0.1005], ["Sb", "4e", 0, 0, 0.3021]], "relaxed_in": "r²SCAN+rVV10", "starting_structure": "a calculated one from the Alexandria database"}, "ground_state": {"method": "r²SCAN+rVV10", "program": "dft", "energy_above_hull_meV_per_atom": 70, "magnetic_order": "none"}, "notes_on_the_results": {"notes": ["The plasma frequency is 7.84 eV in the ab plane and 8.03 along c, with a root mean square of 7.90. On their own k-mesh, these sums have 0.45 states per eV and atom at the Fermi level.", "The resistivity times λ is 10.0 × 10⁻¹⁶ Ω m² in the ab plane and 11.0 along c, with a harmonic mean of 10.3."]}, "run_times": {"this_property": ["r²SCAN+rVV10 single point with band energies, 9 runs (10 atoms, 243 k-points): from 7 s (bands at 35 k-points) to 42 s (bands at 1,300 k-points) on 16 vCPUs, summing to 2.6 min.", "BoltzTraP2, band interpolation and Boltzmann transport, 5 runs (10 atoms): from 14 s (9 bands, 35 irreducible k-points) to 28 s (10 bands, 1,300 irreducible k-points) on 4 vCPUs (Intel Xeon), summing to 1.7 min.", "Together these used 49 vCPU-minutes."]}}